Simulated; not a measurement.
{"formula": "TaNbFe", "space_group": "I4mm", "property": "optical response and colour of a metal", "method": {"name": "r²SCAN", "program": "dft", "known_error": "In our tests on 21 metals, its reflectance near 633 nm missed the measured one by 4 percentage points in the median, but by 19 to 28 in copper, TiN and AuAl₂, and in an earlier test by 38 in VN."}, "notes": ["The spectrum is that of independent particles, without local fields or spin–orbit coupling. The free electrons' damping isn't calculated, but taken as 0.1 eV. The transitions between bands are smeared by 0.1 eV, and their lifetimes, which would smooth peaks and dips, are left out.", "A reflectance is a flat surface's at normal incidence, and the colour is that of its mirror reflection in daylight. They and ε are means over polarisations. The film is free-standing and has that mean ε, and the sunlight is AM1.5G. The sphere is far smaller than the wavelength, and a value for a range is a mean over photon energy.", "These are the figures of the magnetic order that is given, and can change much with that order. The plasma energy and colour can be far off if the moments are false.", "The lowest plasmon is taken as the first energy at which ε₁ rises through zero with an ε₂ under 2, or under 5 if that zero is sharp. The strongest peak of energy loss can lie far higher. Over 8 eV ε₁ often grazes zero, so the plasmon can be many eV wide, and another zero could have counted. Its energy hasn't been tested against measurement.", "The remaining notes are on the crystal's structure and ground state.", "r²SCAN puts the magnetic metals Cr, Fe and Co too low in energy beside many of their compounds, so one that has been made can seem unstable, most of all where that element is among its competing phases.", "r²SCAN can give a metal moments that are too large, or that the real one lacks, and can choose the wrong order."], "structure": {"cell": {"a": 3.112, "c": 9.842}, "sites": [["Ta", "2a", 0, 0, 0], ["Nb", "2a", 0, 0, 0.3115], ["Fe", "2a", 0, 0, 0.6536]], "relaxed_in": "r²SCAN", "starting_structure": "a calculated one from the Alexandria database"}, "values": {"unscreened_plasma_energy_of_free_electrons_eV": 4.75, "least_unscreened_plasma_energy_over_polarisations_eV": 4.17, "polarisation_of_plasmon_and_onset": "across c", "lowest_plasmon_eV": 20.52, "interband_onset_eV": null, "reflectance_percent": {"450 nm": 59, "550 nm": 58, "633 nm": 62, "650 nm": 62}, "permittivity_at_633_nm": {"ε1": -2.7, "ε2": 30}, "interband_ε2": {"0.5 eV": 55, "0.75 eV": 41, "1 eV": 43, "1.25 eV": 45, "1.5 eV": 40, "2 eV": 29, "3 eV": 21, "5 eV": 15}, "plasmonic_quality_−ε1/ε2_at_633_nm": 0.09, "colour_CIELAB": {"L*": 81, "a*": 2, "b*": 0, "C*": 2}, "sunlight_absorbed_by_an_opaque_piece_percent": 37, "daylight_through_a_10_nm_film_percent": 16, "width_of_hyperbolic_range_eV": 0.0, "absorption_of_a_small_sphere_in_water_um2_per_um3": {"400 to 700 nm": 10, "700 to 1350 nm": 3.4}, "mean_interband_ε2_from_800_to_2500_nm": 44}, "ground_state": {"method": "r²SCAN", "program": "dft", "energy_above_hull_meV_per_atom": 75, "magnetic_order": "ferromagnetic"}, "notes_on_the_results": {"notes": ["The free electrons' plasma energy is 4.75 eV (5.0 across c and 4.2 along c). The plasmon is given for light polarised across c, where the crystal conducts best. That polarisation's ε₁ first rises through zero at 0.82 eV, but with an ε₂ of 39 that is too damped to count as a plasmon. The lowest zero that is sharp, or has little loss, is the plasmon at 20.52 eV.", "For light polarised across c, the ε₂ of the transitions between bands is already over 1 at 0.3 eV, the lowest energy that is looked at, so no onset is given. A clear window, in which it stays under 1 just above the plasmon, is looked for only where the plasmon lies under 5 eV.", "The absorption of a small sphere of it in water has no strong, clear peak between 0.5 and 5 eV, but rises to 36 μm² per μm³ by 5 eV. The sphere's plasmon needs ε₁ near −3.5 and a small ε₂.", "From 1.22 eV to 1.75 eV, ε₁ is negative for one polarisation and positive for another, and that is the widest of several such stretches. But to count as hyperbolic it has to be larger in size than ε₂ in both, and no such range is 0.05 eV wide. Within that stretch it comes nearest at 1.39 eV, where ε is 6.1 + 46i across c and −5.5 + 45i along c."]}, "run_times": {"this_property": ["r²SCAN single point with independent-particle optics (3 atoms, 4,608 k-points, 53 bands, k·p interpolation between the k-points, spin-polarised): 2.2 min on 4 vCPUs (Intel Xeon)."]}}